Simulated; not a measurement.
{"formula": "BaZn2O3", "space_group": "Immm", "property": "point defect", "of": {"defect": "Fe on Zn's site"}, "method": {"name": "HSE06 supercell at one k-point, with the atoms held where r²SCAN left them after a search in PBEsol, and corrected for its size", "program": "VASP 6.6.1, with our DFT code for the band gap and the permittivities, and pydefect 0.10.1 for the correction", "known_error": "Twelve levels of V to Ni in five semiconductors, none an oxide or halide, lay 0.2 eV too near the valence band on average and up to 0.75."}, "notes": ["Charges from +2 to −2 were calculated, in a supercell of 54 atoms whose images lie 9.9 Å apart. There, at one mean-value k-point, away from Γ, VASP relaxed 27 defect structures with PBEsol, and then, with r²SCAN, the best at each charge that the defect held. A relaxation stops, often at its first step in the second functional, once it is predicted to gain under 4 meV more in the first or 8 meV in the second, and that gain is counted. One that runs out of steps may have up to 50 meV left. The size correction (after Kumagai and Oba) uses a static permittivity of 16 to 39 by axis.", "VASP then ran HSE06 on four of the defect's structures and on the perfect cell, with the atoms held. Those are the states that were stable in r²SCAN or might become so, with any other spin that lay lowest in PBEsol but that neither of the two could hold, and the hybrid hasn't tested any other charge. The valence-band top is the perfect cell's highest level, moved by r²SCAN's step from its k-point to the true top, and the gap of 3.2 eV is HSE06's by our DFT code.", "An electron that might trap itself beside it wasn't sought. Only the nearest neighbours are listed, so longer bonds may be left out.", "The remaining notes are on the crystal's structure and ground state.", "The gap of an oxide of Zn, Cd, In or tetravalent Sn in r²SCAN is often half the real one."], "caution": "Some of these results are doubtful; see the notes after them.", "values": {"host_band_gap_eV": 3.15, "stable_charges": [2, 1, 0], "transition_levels": [{"charges": "+2/+1", "above_valence_band_eV": 0.14, "below_conduction_band_eV": 3.01}, {"charges": "+1/0", "above_valence_band_eV": 2.16, "below_conduction_band_eV": 0.99}]}, "structure": {"cell": {"a": 3.531, "b": 4.31, "c": 10.47}, "sites": [["Ba", "2a", 0, 0, 0], ["Zn", "4i", 0, 0, 0.3111], ["O", "2c", 0.5, 0.5, 0], ["O", "4j", 0.5, 0, 0.2146]], "relaxed_in": "r²SCAN", "starting_structure": "a calculated one from the Alexandria database"}, "ground_state": {"method": "r²SCAN", "program": "our DFT code", "energy_above_hull_meV_per_atom": 23, "magnetic_order": "none"}, "notes_on_the_results": {"notes": ["As the Fermi level rises through the gap, the defect's charge goes from +2 to +1, then 0. (+2/+1) lies 0.14 eV above the valence-band top and 3.01 eV below the conduction-band bottom. (+1/0) lies 2.16 eV above the valence-band top and 0.99 eV below the conduction-band bottom. No negative state was found to be stable in the gap.", "Counting from the valence-band top, the study from r²SCAN's energies, in the same gap, has (+2/+1) at 0.87 eV; (+1/0) at 2.52 eV.", "At a charge of 0, with four unpaired electrons and 93% of the atoms' spin on one Fe, it has 5 O at 1.91 to 2.19 Å, where Zn had 5 O at 1.98 to 2.17 Å. At a charge of +1, with five unpaired electrons and 85% of the atoms' spin on one Fe, it has 5 O at 1.90 to 2.06 Å, where Zn had 5 O at 1.98 to 2.17 Å. At a charge of +2, with four unpaired electrons and 89% of the atoms' spin on one Fe, it has 5 O at 1.86 to 1.91 Å, where Zn had 5 O at 1.98 to 2.17 Å.", "In HSE06 some of the charge is in a band at a charge of −1, so that state is left out.", "Where Fe has a partly filled d or f shell, its levels are less sure, since its structures and spins come from semilocal functionals, and a hybrid too can misplace such a shell. That near the valence-band top, and at so high a charge, (+2/+1) may not lie in the gap at all, given the error of the correction for the cell's size.", "HSE06 often makes so wide a gap too narrow, by a few tenths of an eV or, in the widest, by over 2 eV, so levels may lie further from one edge or both than is given, and one just inside the true gap may be missed."]}, "run_times": {"this_property": ["Our DFT code, r²SCAN single point (6 atoms, 128 k-points): 3 s on 4 vCPUs (AMD EPYC 9R14).", "Our DFT code, HSE06 single point (6 atoms, 128 k-points): 16 s on 16 vCPUs (AMD EPYC).", "Our DFT code, r²SCAN single point with band energies (6 atoms, 243 k-points, bands at 4 k-points): 7 s on 4 vCPUs (Intel Xeon).", "Our DFT code, r²SCAN DFPT Γ-point phonons, permittivity and Born charges with their ground state (6 atoms, 200 k-points, further k-points of its own for the field's response): 15 s on 16 vCPUs (AMD EPYC).", "pydefect, finite-size charge corrections, 31 runs: 2 to 3 s each on 4 vCPUs (AMD EPYC), summing to 69 s.", "Its runs, timed or not, include those on the perfect crystal, and the semilocal search for the defect's structures."]}}